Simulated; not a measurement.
{"formula": "Zr2Ti4Co3C3", "space_group": "C2/c", "property": "electric field gradients and quadrupole couplings", "method": {"name": "r²SCAN", "program": "dft", "known_error": "In our tests on 74 crystals, none a known magnet or with a U, 83 quadrupole couplings lay typically 10% from the measured ones, but small ones can be far off, and in four salts with nearly degenerate d orbitals Fe's Mössbauer splittings were mostly 1.6 to 3 times too large."}, "notes": ["The gradients are for atoms at rest. Vzz is the tensor's principal value of largest size. A coupling is the size of eQVzz/h, for the isotope's tabulated quadrupole moment Q (Stone, IAEA, INDC(NDS)-0833, 2021). A site's number counts its element's sites in the structure's order.", "The gradients are those of the magnetic state, whose order, uneven filling of the orbitals or slight distortion can give a site a gradient or an asymmetry that the structure's symmetry forbids. Where it makes a site's atoms differ, the largest is given. An NQR line leaves out the hyperfine field of that order, which would split it.", "The remaining notes are on the crystal's structure and ground state.", "r²SCAN puts the magnetic metals Cr, Fe and Co too low in energy beside many of their compounds, so one that has been made can seem unstable, most of all where that element is among its competing phases.", "r²SCAN can give a metal moments that are too large, or that the real one lacks, and can choose the wrong order."], "structure": {"cell": {"a": 9.264, "b": 5.344, "c": 13.083, "beta": 103.9}, "sites": [["Zr", "8f", 0.0435, 0.0824, 0.886], ["Ti", "8f", 0.1135, 0.4132, 0.0894], ["Ti", "8f", 0.2215, 0.4183, 0.4106], ["Co", "4e", 0, 0.4172, 0.25], ["Co", "8f", 0.2501, 0.3341, 0.7502], ["C", "4c", 0.25, 0.25, 0], ["C", "8f", 0.0841, 0.2523, 0.4999]], "relaxed_in": "r²SCAN", "starting_structure": "a calculated one from the Open Quantum Materials Database"}, "values": {"sites": {"Zr": {"Vzz_1e21_V_per_m2": 2.96, "asymmetry": 0.05, "isotope": "91Zr", "quadrupole_coupling_size_MHz": 12.6, "highest_NQR_line_MHz": 3.78}, "Ti1": {"Vzz_1e21_V_per_m2": -1.18, "asymmetry": 0.41, "isotope": "49Ti", "quadrupole_coupling_size_MHz": 7.07, "highest_NQR_line_MHz": 1.49}, "Ti2": {"Vzz_1e21_V_per_m2": -1.16, "asymmetry": 0.49, "isotope": "49Ti", "quadrupole_coupling_size_MHz": 6.95, "highest_NQR_line_MHz": 1.45}, "Co1": {"Vzz_1e21_V_per_m2": -2.36, "asymmetry": 0.22, "Vzz_axis": "along a", "isotope": "59Co", "quadrupole_coupling_size_MHz": 24.0, "highest_NQR_line_MHz": 5.11}, "Co2": {"Vzz_1e21_V_per_m2": -2.24, "asymmetry": 0.49, "Vzz_axis": "at 51° to its shortest bond (to Ti)", "isotope": "59Co", "quadrupole_coupling_size_MHz": 22.7, "highest_NQR_line_MHz": 4.75}, "C1": {"Vzz_1e21_V_per_m2": 0.72, "asymmetry": 0.4}, "C2": {"Vzz_1e21_V_per_m2": 0.76, "asymmetry": 0.33}}}, "ground_state": {"method": "r²SCAN", "program": "dft", "energy_above_hull_meV_per_atom": 120, "magnetic_order": "antiferromagnetic"}, "notes_on_the_results": {"notes": ["By Löwdin's projections, Co1's d orbitals hold 7.78 electrons, and dxy + dx²−y² − (dxz + dyz)/2 − dz² is +0.10, with z along the axis of Vzz; Co2's d orbitals hold 7.78 electrons, and dxy + dx²−y² − (dxz + dyz)/2 − dz² is +0.10, with z along the axis of Vzz. These counts move charge from anions to cations, so they compare only between sites with like neighbours, and to about 0.03 electron. A positive imbalance makes Vzz more positive, but uneven p orbitals, which aren't counted, often outweigh it.", "At Zr, Ti1, Ti2, C1 and C2, a coarser mesh of k-points may change the gradient by up to a quarter, or by 0.04 × 10²¹ V/m² where it is small."]}, "run_times": {"this_property": ["r²SCAN single point with electric field gradients, 2 runs (24 atoms, spin-polarised): 6.6 min (288 k-points) and 19 min (676 k-points) on 16 vCPUs (Intel Xeon).", "r²SCAN single point (24 atoms, 288 k-points, spin-polarised): 4.9 min on 16 vCPUs (AMD EPYC).", "Together these used 8.2 vCPU-hours."]}}